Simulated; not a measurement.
{"conductor": "Ir (fcc)", "boundary": "Σ9 (221)[1-10] symmetric tilt boundary", "disorientation_deg": 38.9, "guest": "Cu", "series": ["The resistance that guests add to the Σ9 (221)[1-10] symmetric tilt boundary of Ir (fcc)", "The resistance that Cu adds to conductors' grain boundaries"], "method": "Landauer transmission at zero bias between two semi-infinite perfect crystals, from plane-wave PAW DFT in our DFT code, in r²SCAN, PBEsol, LAK (the meta-GGA of Lebeda, Aschebrock and Kümmel) and PBEsol+SOC (with spin–orbit coupling), all on one structure. The junction's potential comes from a slab of 76 atoms, with about 15 Å or more of each crystal, k-points that span 38 Å or more, a Gaussian smearing of 0.1 eV and no search for lower electronic states. Each crystal's potential comes from a bulk run of its own. The plane waves fade out smoothly around 570 eV in r²SCAN, 360 eV in PBEsol, 570 eV in LAK and 360 eV in PBEsol+SOC. The conductance per area, G, is averaged over the electrons' energies at 300 K, with the atoms at rest, and is summed over 910 inequivalent k-points in r²SCAN, which the program refined. With G₁ and G₂ the perfect crystals' ballistic conductances, the specific resistance is 1/G − (1/G₁ + 1/G₂)/2, a formula that takes the arriving electrons' directions to be randomised. 1 fΩ m² is 10⁻¹⁵ Ω m². Those sizes and methods are of the cell with 4.51 guests per nm². The clean boundary has the same cutoffs, in its own repeat.", "structure_found_by": "The clean boundary is flat, ordered and at 0 K. 1,811 trials on interatomic potentials, ranked by the learned potential PET-MAD, proposed its forms. r²SCAN relaxed the best in a periodic bicrystal, whose boundaries are about 12 Å apart, and this is the lowest that ended soundly, or the simplest that ties with it. It was then set between two perfect crystals at r²SCAN's lattice, which were held at the offset of that bicrystal's grains, and r²SCAN relaxed the 20 Å between them again, in a slab with about 7 Å or more of each. At 1.13 guests per nm², a learned potential proposed the guest's sites, r²SCAN relaxed 6 of them, and the lowest sound one was taken. Each denser cell starts from that site in a smaller repeat, with no new search, so it needn't be the lowest form at its coverage, and whether it would form wasn't calculated. Every cell was relaxed as a bicrystal with guests at one of its two boundaries, whose grains could part and slide, and then between perfect crystals as the clean one was. The guests are an ordered array, and not a random one. The dilute guest had no moment over 0.1 μB, so no cell has spin.", "tests": "On 15 ordered grain boundaries in 11 conductors, 25 Å of each crystal in the slab changed the resistance by at most 0.5%. Relaxing a region about 10 Å thicker around each of those boundaries changed its resistance by at most 2%. As a second code, SIESTA with TBtrans repeated 200 of our smaller ordered boundaries in PBEsol, on the same structures and by the same formula. Of those, 95 had a guest, and 183 were drawn at random. It gave no result on 2 more. Our DFT code's whole resistance differed from SIESTA's by a median 1.3%, and by at most 20%. In seven null tests, in which the guest was the host's own atom in a shaken supercell, the resistance came within 1.5% of the clean boundary's, and our margin for a real change is twice that. Without the refined run, what the guests add in the main method moved by a median 0.2% of the clean boundary's resistance, and by at most 3%, in 51 cells of 19 cases. A null test at copper's coherent twin was then 3.6% off, so without that run the margin is 7% at a boundary that reflects under a tenth.", "lab_check": "We found no usable measurement of what a known amount of an impurity adds to a boundary's resistance. On elemental metals' clean boundaries this method missed its lab check, as in earlier studies, since real polycrystals resisted up to several times as much.", "the_dilute_site": {"about": "In r²SCAN, PBEsol and RPBE, on r²SCAN's structures, scaled to each method's lattice, at a fixed length and at 0 K. A negative energy favours the boundary over the guest's lowest site in the bulk. In 20 tests, twice the area moved such an energy by about 0.04 eV on average (3 to 6% of the mean size), and by 0.2 eV at most. The lab check above isn't of these energies.", "sort": "in place of Ir", "distance_from_the_boundary's_plane_A": 1.17, "segregation_energy_eV": {"r²SCAN": -0.21, "PBEsol": -0.22, "RPBE": -0.21}}, "by_coverage": [{"guests_per_nm2": 1.13, "guests'_spacing_along_their_rows_and_between_those_A": [9.8, 9.0], "doubts": ["Some of these results are doubtful; see the notes after them."], "results": {"r²SCAN": {"specific_resistance_fOhm_m2": 0.647, "conductance_per_fOhm_m2": 0.8635, "perfect_crystal's_ballistic_conductance_per_fOhm_m2": 1.96, "percent_of_channels_reflected": 55.9, "program's_estimate_of_the_k_sum's_error_in_the_conductance_percent": 0.9}, "PBEsol": {"specific_resistance_fOhm_m2": 0.625, "conductance_per_fOhm_m2": 0.884, "perfect_crystal's_ballistic_conductance_per_fOhm_m2": 1.98, "percent_of_channels_reflected": 55.2, "program's_estimate_of_the_k_sum's_error_in_the_conductance_percent": 0.9}, "LAK": {"specific_resistance_fOhm_m2": 0.687, "conductance_per_fOhm_m2": 0.8293, "perfect_crystal's_ballistic_conductance_per_fOhm_m2": 1.93, "percent_of_channels_reflected": 56.9, "program's_estimate_of_the_k_sum's_error_in_the_conductance_percent": 0.9}, "PBEsol+SOC": {"specific_resistance_fOhm_m2": 0.682, "conductance_per_fOhm_m2": 0.822, "perfect_crystal's_ballistic_conductance_per_fOhm_m2": 1.87, "percent_of_channels_reflected": 56.1, "program's_estimate_of_the_k_sum's_error_in_the_conductance_percent": 0.9}}, "clean_boundary's_specific_resistance_fOhm_m2": {"r²SCAN": 0.634, "PBEsol": 0.61, "LAK": 0.674, "PBEsol+SOC": 0.672}, "added_resistance_fOhm_m2": {"r²SCAN": 0.013, "PBEsol": 0.015, "LAK": 0.012, "PBEsol+SOC": 0.011}, "added_as_percent_of_the_clean": {"r²SCAN": 2, "PBEsol": 2, "LAK": 2, "PBEsol+SOC": 2}, "agreement": "The change is within our margin of 3% in every method.", "in_r²SCAN": {"guest's_neighbours_within_1.25_times_its_shortest_bonds_A": {"Ir": [2.53, 2.63, 2.63, 2.68, 2.7, 2.7, 2.72, 2.72, 2.72, 2.72]}, "widening_over_the_clean_boundary_A": -0.01, "grains'_slide_from_the_start_A": 0.01, "largest_change_in_a_distance_under_3.5_A_from_the_start_A": 0.01, "guest's_Bader_charge_e": 0.37}, "notes_on_the_results": {"doubts": ["In r²SCAN and PBEsol and LAK and PBEsol+SOC this cell or the clean one lacks the second, refined self-consistent run, so their difference is less sure."]}}, {"guests_per_nm2": 2.25, "guests'_spacing_along_their_rows_and_between_those_A": [5.4, 8.2], "doubts": ["Some of these results are doubtful; see the notes after them."], "results": {"r²SCAN": {"specific_resistance_fOhm_m2": 0.667, "conductance_per_fOhm_m2": 0.8494, "perfect_crystal's_ballistic_conductance_per_fOhm_m2": 1.96, "percent_of_channels_reflected": 56.7, "program's_estimate_of_the_k_sum's_error_in_the_conductance_percent": 0.9}, "PBEsol": {"specific_resistance_fOhm_m2": 0.648, "conductance_per_fOhm_m2": 0.8665, "perfect_crystal's_ballistic_conductance_per_fOhm_m2": 1.98, "percent_of_channels_reflected": 56.2, "program's_estimate_of_the_k_sum's_error_in_the_conductance_percent": 0.8}, "LAK": {"specific_resistance_fOhm_m2": 0.708, "conductance_per_fOhm_m2": 0.8152, "perfect_crystal's_ballistic_conductance_per_fOhm_m2": 1.93, "percent_of_channels_reflected": 57.7, "program's_estimate_of_the_k_sum's_error_in_the_conductance_percent": 0.9}, "PBEsol+SOC": {"specific_resistance_fOhm_m2": 0.706, "conductance_per_fOhm_m2": 0.8063, "perfect_crystal's_ballistic_conductance_per_fOhm_m2": 1.87, "percent_of_channels_reflected": 56.9, "program's_estimate_of_the_k_sum's_error_in_the_conductance_percent": 0.9}}, "clean_boundary's_specific_resistance_fOhm_m2": {"r²SCAN": 0.634, "PBEsol": 0.61, "LAK": 0.674, "PBEsol+SOC": 0.672}, "added_resistance_fOhm_m2": {"r²SCAN": 0.033, "PBEsol": 0.038, "LAK": 0.034, "PBEsol+SOC": 0.034}, "added_as_percent_of_the_clean": {"r²SCAN": 5, "PBEsol": 6, "LAK": 5, "PBEsol+SOC": 5}, "agreement": "All 4 methods with a value have it raise the resistance, by 5% to 6%.", "in_r²SCAN": {"guest's_neighbours_within_1.25_times_its_shortest_bonds_A": {"Ir": [2.53, 2.63, 2.63, 2.68, 2.7, 2.7, 2.72, 2.72, 2.73, 2.73]}, "widening_over_the_clean_boundary_A": -0.03, "grains'_slide_from_the_start_A": 0.01, "largest_change_in_a_distance_under_3.5_A_from_the_start_A": 0.09, "guest's_Bader_charge_e": 0.38}, "notes_on_the_results": {"doubts": ["In r²SCAN and PBEsol and LAK and PBEsol+SOC this cell or the clean one lacks the second, refined self-consistent run, so their difference is less sure."]}}, {"guests_per_nm2": 4.51, "guests'_spacing_along_their_rows_and_between_those_A": [2.7, 8.2], "doubts": ["Some of these results are doubtful; see the notes after them."], "results": {"r²SCAN": {"specific_resistance_fOhm_m2": 0.736, "conductance_per_fOhm_m2": 0.8015, "perfect_crystal's_ballistic_conductance_per_fOhm_m2": 1.96, "percent_of_channels_reflected": 59.0, "program's_estimate_of_the_k_sum's_error_in_the_conductance_percent": 0.9}, "PBEsol": {"specific_resistance_fOhm_m2": 0.718, "conductance_per_fOhm_m2": 0.817, "perfect_crystal's_ballistic_conductance_per_fOhm_m2": 1.98, "percent_of_channels_reflected": 58.7, "program's_estimate_of_the_k_sum's_error_in_the_conductance_percent": 0.8}, "LAK": {"specific_resistance_fOhm_m2": 0.775, "conductance_per_fOhm_m2": 0.7728, "perfect_crystal's_ballistic_conductance_per_fOhm_m2": 1.93, "percent_of_channels_reflected": 59.9, "program's_estimate_of_the_k_sum's_error_in_the_conductance_percent": 0.8}, "PBEsol+SOC": {"specific_resistance_fOhm_m2": 0.789, "conductance_per_fOhm_m2": 0.756, "perfect_crystal's_ballistic_conductance_per_fOhm_m2": 1.87, "percent_of_channels_reflected": 59.6, "program's_estimate_of_the_k_sum's_error_in_the_conductance_percent": 0.9}}, "clean_boundary's_specific_resistance_fOhm_m2": {"r²SCAN": 0.634, "PBEsol": 0.61, "LAK": 0.674, "PBEsol+SOC": 0.672}, "added_resistance_fOhm_m2": {"r²SCAN": 0.102, "PBEsol": 0.108, "LAK": 0.1, "PBEsol+SOC": 0.117}, "added_as_percent_of_the_clean": {"r²SCAN": 16, "PBEsol": 18, "LAK": 15, "PBEsol+SOC": 17}, "agreement": "All 4 methods with a value have it raise the resistance, by 15% to 18%.", "in_r²SCAN": {"guest's_neighbours_within_1.25_times_its_shortest_bonds_A": {"Ir": [2.53, 2.62, 2.62, 2.64, 2.69, 2.69, 2.71, 2.71], "Cu": [2.72, 2.72]}, "widening_over_the_clean_boundary_A": -0.06, "grains'_slide_from_the_start_A": 0.01, "largest_change_in_a_distance_under_3.5_A_from_the_start_A": 0.05, "guest's_Bader_charge_e": 0.34}, "notes_on_the_results": {"doubts": ["In r²SCAN and PBEsol and LAK and PBEsol+SOC this cell or the clean one lacks the second, refined self-consistent run, so their difference is less sure."]}}], "the_boundary": {"about": "In r²SCAN, for the clean boundary in the periodic bicrystal. A bond joins atoms within 3.28 Å. An atom is disturbed if its neighbours lie, as a root mean square, over a tenth of the shortest bond from their places in either grain.", "lattice_constants_A": [3.845, 3.845, 3.845], "energy_J_m2": 1.286, "excess_volume_A3_per_A2": 0.3, "repeat's_area_A2": 22.2, "the_boundary's_plane_is": "a glide plane", "disturbed_atoms_per_nm2": 36.1, "net_bonds_missing_per_nm2": 27.1, "shortest_distances_A": {"bicrystal": {"Ir–Ir": 2.56}, "bulk": {"Ir–Ir": 2.72}}}, "structure_at_4.51_guests_per_nm2": {"guest's_place_among_the_atoms_between_counted_from_0": 13, "repeat_in_the_plane_A": [[2.7188, 0.0, 0.0], [0.0, 8.1564, 0.0]], "lower_crystal": {"fills_the_heights_below_A": 2.718, "vectors_A": [[-2.7188, 0.0, 0.0], [0.0, -8.1564, 0.0], [1.3594, 2.2657, 0.6408]], "atoms_A": [["Ir", 0.679, 2.039, 6.242]]}, "atoms_between_A": [["Ir", 2.039, 7.022, 3.035], ["Ir", 0.679, 1.14, 3.685], ["Ir", 2.039, 3.403, 4.309], ["Ir", 0.679, 5.671, 4.971], ["Ir", 2.039, 7.933, 5.595], ["Ir", 0.679, 2.047, 6.244], ["Ir", 2.039, 4.302, 6.885], ["Ir", 0.679, 6.586, 7.514], ["Ir", 2.038, 0.693, 8.186], ["Ir", 0.679, 2.956, 8.791], ["Ir", 2.038, 5.244, 9.411], ["Ir", 0.679, 7.478, 10.09], ["Ir", 2.038, 1.576, 10.742], ["Cu", 0.679, 3.857, 11.268], ["Ir", 2.038, 6.001, 11.91], ["Ir", 0.679, 1.963, 12.953], ["Ir", 2.038, 7.95, 13.594], ["Ir", 0.679, 5.631, 14.154], ["Ir", 2.038, 3.401, 14.805], ["Ir", 0.679, 1.134, 15.472], ["Ir", 2.038, 7.02, 16.111], ["Ir", 0.679, 4.757, 16.724], ["Ir", 2.038, 2.499, 17.376], ["Ir", 0.678, 0.219, 18.024], ["Ir", 2.038, 6.118, 18.652], ["Ir", 0.678, 3.859, 19.309], ["Ir", 2.038, 1.589, 19.926], ["Ir", 0.678, 7.474, 20.587], ["Ir", 2.038, 5.209, 21.225], ["Ir", 0.678, 2.936, 21.866]], "upper_crystal": {"fills_the_heights_above_A": 22.184, "vectors_A": [[2.7188, 0.0, 0.0], [0.0, 8.1564, 0.0], [-1.3594, -2.2657, 0.6408]], "atoms_A": [["Ir", 2.038, 6.113, 18.659]]}}, "run_times": ["r²SCAN relaxation between two leads, in our DFT code (52 atoms): 10 s on one H200.", "r²SCAN relaxation of a bicrystal and its third vector, in our DFT code, 3 runs (76 to 152 atoms): 44 to 633 s each on 32 vCPUs (AMD EPYC, AMD EPYC 9755, Intel Xeon).", "r²SCAN relaxation between two leads, in our DFT code, 2 runs (52 to 208 atoms): 190 to 822 s each on 32 vCPUs (Intel Xeon).", "r²SCAN transmission in our DFT code, 2 runs (76 to 304 atoms): 50 to 589 s each on one H100.", "PBEsol transmission in our DFT code (304 atoms): 501 s on one H100.", "LAK transmission in our DFT code, 2 runs (76 to 304 atoms): 53 to 518 s each on one H100.", "PBEsol+SOC transmission in our DFT code, 4 runs (76 to 304 atoms): 98 to 2,959 s each on one H100.", "PBEsol transmission in our DFT code, 3 runs (76 to 152 atoms): 621 to 2,400 s each on 32 vCPUs (Intel Xeon).", "r²SCAN relaxation of a bicrystal and its third vector, in our DFT code (76 atoms): 14 s on one H100.", "r²SCAN relaxation between two leads, in our DFT code (104 atoms): 23 s on one H100.", "r²SCAN transmission in our DFT code, 2 runs (76 to 152 atoms): 1,751 to 2,944 s each on 32 vCPUs (AMD EPYC 9755, Intel Xeon).", "LAK transmission in our DFT code, 2 runs (76 to 152 atoms): 1,755 to 12,475 s each on 32 vCPUs (Intel Xeon).", "r²SCAN relaxation of a bicrystal and its third vector, in our DFT code, 2 runs (38 atoms): 33 to 441 s each on 16 vCPUs (Intel Xeon)."]}